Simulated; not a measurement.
{"formula": "Sr2Ga3Si", "space_group": "P-6m2", "property": "optical response and colour of a metal", "method": {"name": "r²SCAN", "program": "dft", "known_error": "In our tests on 21 metals, its reflectance near 633 nm missed the measured one by 4 percentage points in the median, but by 19 to 28 in copper, TiN and AuAl₂, and in an earlier test by 38 in VN."}, "notes": ["The spectrum is that of independent particles, without local fields or spin–orbit coupling. The free electrons' damping isn't calculated, but taken as 0.1 eV. The transitions between bands are smeared by 0.1 eV, and their lifetimes, which would smooth peaks and dips, are left out.", "A reflectance is a flat surface's at normal incidence, and the colour is that of its mirror reflection in daylight. They and ε are means over polarisations. The film is free-standing and has that mean ε, and the sunlight is AM1.5G. The sphere is far smaller than the wavelength, and a value for a range is a mean over photon energy. The dip is the lowest clear local minimum from 390 to 750 nm, and its place is only rough.", "The lowest plasmon is taken as the first energy at which ε₁ rises through zero with an ε₂ under 2, or under 5 if that zero is sharp. The strongest peak of energy loss can lie far higher. Over 8 eV ε₁ often grazes zero, so the plasmon can be many eV wide, and another zero could have counted. Its energy hasn't been tested against measurement."], "structure": {"cell": {"a": 4.247, "c": 9.52}, "sites": [["Sr", "2g", 0, 0, 0.2458], ["Ga", "1c", "1/3", "2/3", 0], ["Ga", "1d", "1/3", "2/3", 0.5], ["Ga", "1e", "2/3", "1/3", 0], ["Si", "1f", "2/3", "1/3", 0.5]], "relaxed_in": "r²SCAN", "starting_structure": "a calculated one, made by putting other elements into a structure from the Materials Project or the Crystallography Open Database and relaxing it with the learned potential PET-OMat"}, "values": {"unscreened_plasma_energy_of_free_electrons_eV": 3.53, "least_unscreened_plasma_energy_over_polarisations_eV": 1.58, "polarisation_of_plasmon_and_onset": "across c", "lowest_plasmon_eV": 12.21, "interband_onset_eV": null, "reflectance_percent": {"450 nm": 49, "550 nm": 35, "633 nm": 34, "650 nm": 33}, "permittivity_at_633_nm": {"ε1": 7.3, "ε2": 8.7}, "dip_in_reflectance": {"wavelength_nm": 660, "reflectance_percent": 33}, "interband_ε2": {"0.5 eV": 23, "0.75 eV": 18, "1 eV": 16, "1.25 eV": 9.7, "1.5 eV": 8.6, "2 eV": 8.9, "3 eV": 17, "5 eV": 6.1}, "colour_CIELAB": {"L*": 67, "a*": 4, "b*": -14, "C*": 14}, "sunlight_absorbed_by_an_opaque_piece_percent": 56, "daylight_through_a_10_nm_film_percent": 41, "width_of_hyperbolic_range_eV": 0.0, "absorption_of_a_small_sphere_in_water_um2_per_um3": {"400 to 700 nm": 11, "700 to 1350 nm": 9.2}, "mean_interband_ε2_from_800_to_2500_nm": 15}, "ground_state": {"method": "r²SCAN", "program": "dft", "energy_above_hull_meV_per_atom": 33, "magnetic_order": "none"}, "notes_on_the_results": {"notes": ["The free electrons' plasma energy is 3.53 eV (4.2 across c and 1.6 along c). The plasmon is given for light polarised across c, where the crystal conducts best. That polarisation's ε₁ first rises through zero at 1.36 eV, but with an ε₂ of 9.3 that is too damped to count as a plasmon. The lowest zero that is sharp, or has little loss, is the plasmon at 12.21 eV.", "Up to 8 eV, the mean ε₂ of the transitions between bands has local peaks of 25 at 0.6 eV and 23 at 2.7 eV. For light polarised across c, the ε₂ of the transitions between bands is already over 1 at 0.3 eV, the lowest energy that is looked at, so no onset is given. A clear window, in which it stays under 1 just above the plasmon, is looked for only where the plasmon lies under 5 eV.", "At 633 nm, depending on the polarisation, it reflects 33% across c and 36% along c, a contrast of 4 points by the unrounded values.", "Between 0.5 and 5 eV, a small sphere of it in water absorbs with its most prominent peak at 1.32 eV, where its cross-section for each volume is 12 μm² per μm³ and ε is −1.9 + 9.8i for the polarisation that absorbs most. By 5 eV that cross-section has risen further, to 84. The sphere's plasmon needs ε₁ near −3.5 and a small ε₂.", "From 2.80 eV to 6.10 eV, ε₁ is negative for one polarisation and positive for another, and that is the widest of several such stretches. But to count as hyperbolic it has to be larger in size than ε₂ in both, and no such range is 0.05 eV wide. Within that stretch it comes nearest at 3.48 eV, where ε is −5.6 + 12i across c and 4.8 + 6.5i along c.", "The remaining notes are on the crystal's structure and ground state.", "The crystal lies 33 meV per atom above another structure of this formula, one from OQMD in space group Fmmm."]}, "run_times": {"this_property": ["r²SCAN single point with independent-particle optics (6 atoms, 500 k-points, 52 empty bands, k·p interpolation between the k-points): 15 min on 4 vCPUs (AMD EPYC)."]}}